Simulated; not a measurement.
{"series": "Loss of an alkene from OiPr in MCp(OiPr)3, in the gas", "what_changes": "the central atom, M", "about": "These values are gathered from the members' own records, and the series may have further members that aren't given here. A pair of members is compared in the methods that have both. The methods disagree on it if two put it in opposite orders, each by more than any stated margin, and it's otherwise too close to tell if one is within that margin. Signs are counted likewise. A percentage is null where the mean size is within the margin. Agreement between methods doesn't show that they're right.", "quantities": [{"quantity": "the reaction's enthalpy at 298 K, in kJ/mol", "methods_and_checks": ["Single points, in Gaussian bases, on PBE0-D3(BJ) structures, with shared vibrational and spin–orbit terms. CCSD(T) is in a triple-zeta basis, with MP2's correction to quadruple zeta. A member may never have been made. The check that follows covers only the members that are marked as within it. On 16 measured enthalpies of reductive elimination (of H2, CH4, SiH4 or a halogen, mostly from groups 13 and 14), ωB97M-V is off by a mean of 11 kJ/mol (3.7%), and passes the marks that were set beforehand."], "members": [{"member": "TiCp(OiPr)3", "ωB97M-V": 72.4, "PBE0-D3(BJ)": 81.9, "r²SCAN-D4": 76.5, "ωB97M(2)": 77.3}, {"member": "ZrCp(OiPr)3", "ωB97M-V": 71.0, "PBE0-D3(BJ)": 81.2, "r²SCAN-D4": 74.6, "ωB97M(2)": 74.9}, {"member": "HfCp(OiPr)3", "ωB97M-V": 70.5, "PBE0-D3(BJ)": 79.9, "r²SCAN-D4": 74.3, "ωB97M(2)": 74.9}], "agreement": {"margin": 4.0, "all methods": {"on_each_member's_sign": {"agree": 3, "disagree": 0}, "on_each_pair's_order": {"agree": 0, "disagree": 0, "too_close_to_tell": 3}}, "PBE0-D3(BJ) against ωB97M-V": {"on_each_member's_sign": {"agree": 3, "disagree": 0}, "on_each_pair's_order": {"agree": 0, "disagree": 0, "too_close_to_tell": 3}, "mean_difference": 9.7, "mean_absolute_difference_as_percent_of_the_mean_size": 13.6, "mean_absolute_difference_in_changes_between_members_as_percent_of_their_mean_size": null}, "r²SCAN-D4 against ωB97M-V": {"on_each_member's_sign": {"agree": 3, "disagree": 0}, "on_each_pair's_order": {"agree": 0, "disagree": 0, "too_close_to_tell": 3}, "mean_difference": 3.83, "mean_absolute_difference_as_percent_of_the_mean_size": 5.4, "mean_absolute_difference_in_changes_between_members_as_percent_of_their_mean_size": null}, "ωB97M(2) against ωB97M-V": {"on_each_member's_sign": {"agree": 3, "disagree": 0}, "on_each_pair's_order": {"agree": 0, "disagree": 0, "too_close_to_tell": 3}, "mean_difference": 4.4, "mean_absolute_difference_as_percent_of_the_mean_size": 6.2, "mean_absolute_difference_in_changes_between_members_as_percent_of_their_mean_size": null}}}, {"quantity": "the saddle point's enthalpy over the separate reactants at 298 K, in kJ/mol", "methods_and_checks": ["Single points, in Gaussian bases, on PBE0-D3(BJ) structures, with shared vibrational and spin–orbit terms. CCSD(T) is in a triple-zeta basis, with MP2's correction to quadruple zeta. A member may never have been made. The check that follows covers only the members that are marked as within it. A check on 9 measured activation energies (of β-hydride elimination from alkyls of B, Al and Ga, and of the decay of SiH4, Si2H6 and GeH4) missed its marks, as only 5 gave a saddle in PBE0. With ωB97M-V added for such saddles, 9 of the same cases give one, and ωB97M-V is off by a mean of 10 kJ/mol (6.3%), and most on Si2H6, whose saddle lies under its products. Its changes between like molecules are 83% off, and too few are clear for a verdict."], "members": [{"member": "TiCp(OiPr)3", "ωB97M-V": 245.1, "PBE0-D3(BJ)": 240.4, "r²SCAN-D4": 224.5, "ωB97M(2)": 240.9}, {"member": "ZrCp(OiPr)3", "ωB97M-V": 264.9, "PBE0-D3(BJ)": 259.3, "r²SCAN-D4": 241.6, "ωB97M(2)": 263.4}, {"member": "HfCp(OiPr)3", "ωB97M-V": 263.3, "PBE0-D3(BJ)": 258.1, "r²SCAN-D4": 241.1, "ωB97M(2)": 261.7}], "agreement": {"margin": 4.0, "all methods": {"on_each_member's_sign": {"agree": 3, "disagree": 0}, "on_each_pair's_order": {"agree": 2, "disagree": 0, "too_close_to_tell": 1}}, "PBE0-D3(BJ) against ωB97M-V": {"on_each_member's_sign": {"agree": 3, "disagree": 0}, "on_each_pair's_order": {"agree": 2, "disagree": 0, "too_close_to_tell": 1}, "mean_difference": -5.17, "mean_absolute_difference_as_percent_of_the_mean_size": 2.0, "mean_absolute_difference_in_changes_between_members_as_percent_of_their_mean_size": 4.5}, "r²SCAN-D4 against ωB97M-V": {"on_each_member's_sign": {"agree": 3, "disagree": 0}, "on_each_pair's_order": {"agree": 2, "disagree": 0, "too_close_to_tell": 1}, "mean_difference": -22.0, "mean_absolute_difference_as_percent_of_the_mean_size": 8.5, "mean_absolute_difference_in_changes_between_members_as_percent_of_their_mean_size": 13.6}, "ωB97M(2) against ωB97M-V": {"on_each_member's_sign": {"agree": 3, "disagree": 0}, "on_each_pair's_order": {"agree": 2, "disagree": 0, "too_close_to_tell": 1}, "mean_difference": -2.43, "mean_absolute_difference_as_percent_of_the_mean_size": 0.9, "mean_absolute_difference_in_changes_between_members_as_percent_of_their_mean_size": 13.6}}}]}